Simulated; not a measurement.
{"formula": "LaAcMgO4", "space_group": "Cmcm", "property": "relaxed structure and formation energy", "method": {"name": "r²SCAN", "program": "dft", "known_error": "On oxides and halides in our tests, it missed measured formation enthalpies by 0.07 eV per atom and volumes by 1% on average."}, "notes": ["A learned potential took the relaxation's first steps, and DFT finished it. No distortion of lower symmetry was looked for, except any that an order of spins or orbitals brings, so the crystal may be unstable against one.", "The values with spin–orbit coupling rest on a further run, with no atom moved. All the others leave it out.", "The hull is built from a list of measured and predicted phases of these elements, in the same method. Most of those were relaxed by a learned potential and then loosely by DFT, which in a few left the potential's cell as it was.", "A label such as O1 counts that element's sites, in the structure's order.", "The formation energy is relative to double hcp La, hcp Mg, fcc Ac and O₂ molecules.", "Our list of phases has no other structure of this formula, so none was compared.", "Actinium has no stable isotope, so this crystal is radioactive.", "The gap in r²SCAN is typically 20 to 30% too narrow, by our tests."], "values": {"formation_energy_eV_per_atom": -3.418, "energy_above_hull_meV_per_atom": 32, "cohesive_energy_eV_per_atom": 6.35, "band_gap_eV": 2.85, "gap_is_direct": false, "least_direct_gap_eV": 3.01, "density_g_per_cm3": 7.62, "volume_Å3_per_atom": 14.14, "magnetic_order": "none", "formation_energy_with_spin_orbit_eV_per_atom": -3.416, "band_gap_with_spin_orbit_eV": 2.83, "least_direct_gap_with_spin_orbit_eV": 2.9, "dimensions_of_bonding": 3, "is_polar": false, "nearest_neighbours_Å": {"Mg–O": 1.96, "La–O": 2.37, "Ac–O": 2.45}, "neighbours": {"La": "9 O at 2.37 to 2.84 Å", "Mg": "6 O (4 at 1.96, 1 at 2.17 and 1 at 2.35 Å) [MgO₆ octahedron, uneven bonds]", "Ac": "9 O at 2.45 to 2.83 Å", "O1": "1 Mg at 2.17 Å, 3 Ac (1 at 2.45 and 2 at 2.81 Å) and 2 La at 2.81 Å", "O2": "1 Mg at 2.35 Å, 3 La (1 at 2.37 and 2 at 2.84 Å) and 2 Ac at 2.83 Å", "O3": "2 Mg at 1.96 Å (180° apart), 2 La at 2.63 Å and 2 Ac at 2.64 Å"}, "shortest_distances_of_other_pairs_Å": {"La–Mg": 3.26, "Mg–Ac": 3.28, "La–Ac": 3.52, "Mg–Mg": 3.92}, "lowest_mixture_of_other_formulas": [{"formula": "Ac2O3", "space_group": "P-3m1", "share_of_atoms": 0.357, "formation_energy_eV_per_atom": -3.6, "structure_is_from": "the Materials Project"}, {"formula": "La2O3", "space_group": "P-3m1", "share_of_atoms": 0.357, "formation_energy_eV_per_atom": -3.683, "structure_is_from": "the Materials Project"}, {"formula": "MgO", "space_group": "Fm-3m", "share_of_atoms": 0.286, "formation_energy_eV_per_atom": -2.973, "structure_is_from": "the Materials Project"}], "energy_above_that_mixture_meV_per_atom": 32}, "structure": {"cell": {"a": 5.544, "b": 12.856, "c": 5.555}, "sites": [["La", "4c", 0, 0.1144, 0.25], ["Mg", "4c", 0, 0.7475, 0.25], ["Ac", "4c", 0, 0.3879, 0.25], ["O", "4c", 0, 0.5787, 0.25], ["O", "4c", 0, 0.9304, 0.25], ["O", "8d", 0.25, 0.25, 0]], "relaxed_in": "r²SCAN", "before_relaxation": {"source": "a calculated one from the Alexandria database", "space_group": "Cmcm", "cell": {"a": 5.592, "b": 12.859, "c": 5.604}, "sites": [["La", "4c", 0, 0.1139, 0.25], ["Mg", "4c", 0, 0.7474, 0.25], ["Ac", "4c", 0, 0.3876, 0.25], ["O", "4c", 0, 0.5774, 0.25], ["O", "4c", 0, 0.9318, 0.25], ["O", "8d", 0.25, 0.25, 0]]}}, "notes_on_the_results": {"notes": ["Through its 9 O, La shares faces with 4 Mg and 5 Ac, edges with 2 La and 2 Ac, and corners with 8 La and 1 Mg. Through its 6 O, Mg shares faces with 4 La and 4 Ac, and corners with 1 La, 4 Mg (Mg–O–Mg 180°) and 1 Ac. Through its 9 O, Ac shares faces with 5 La and 4 Mg, edges with 2 La and 2 Ac, and corners with 1 Mg and 8 Ac.", "No moments survive from a start with parallel spins.", "The band gap is indirect, from a point near k = (0.15, 0, 0.18) to the zone-boundary point k = (0, 1, 0). The least direct gap lies at the zone-boundary point k = (0, 1, 0). Here k is in the reciprocal axes of the conventional cell."]}, "run_times": {"relaxation_and_ground_state": ["The learned potential PET-MAD, first guess at the structure, which DFT may not use (14 atoms): 17 s on 4 vCPUs (AMD EPYC).", "r²SCAN single point, 3 runs (14 atoms): from 9 s (36 k-points) to 58 s (48 k-points, spin-polarised) on 4 vCPUs (Intel Xeon), summing to 84 s.", "r²SCAN relaxation (14 atoms, 48 k-points, 8 steps): 55 s on 4 vCPUs (Intel Xeon).", "r²SCAN single point with band energies, 2 runs (14 atoms, 48 k-points): 13 s (bands at 14 k-points) and 25 s (bands at 63 k-points) on 4 vCPUs (Intel Xeon).", "r²SCAN+SOC single point with band energies (14 atoms, 36 k-points, bands at 13 k-points): 35 s on 16 vCPUs (Intel Xeon).", "Together these used 22 vCPU-minutes."]}}